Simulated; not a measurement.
{"property": "core-level binding energies and their shifts (XPS)", "surface": "Ir(111), with a quarter layer of O in fcc hollows (2×2)", "species": "Cl2 (chlorine), adsorbed whole. 1 of its Cl is bonded to 1 Ir of the surface.", "structure_from": "r²SCAN+rVV10 in our DFT code relaxed it, after a search with a learned potential. It's the lowest structure found in which the adsorbate stays whole, but the search also met a lower product of a reaction. In that functional it lies at -1.10 eV from the clean slab and the free adsorbate.", "series": ["Core levels after adsorption of the halogens on Ir(111), with a quarter layer of O in fcc hollows (2×2), changing the halogen", "Core levels after adsorption of chlorinating gases on Ir(111), with a quarter layer of O in fcc hollows (2×2), changing the gas", "Core levels after adsorption of Cl2 on metals with adsorbed O, changing the metal, with its usual cover of O"], "slab": "The slab was cut from the bulk crystal, with 4 atomic layers. The lowest 2 are held at the bulk's places. Here its cell has 64 Ir, 4 O and 2 Cl in all, on 1.02 nm², which makes 0.98 of the added species per nm².", "definition": "A binding energy is the energy that takes one electron out of that atom's core shell, with the other electrons relaxed and the nuclei held, as in the main line of an X-ray photoelectron spectrum (XPS). It counts from the Fermi level. For a shift from a gas, the clean face's work function is added. A shift is this line less the other, so that a positive one is a higher binding energy. Its initial-state part is the change in the depth of the shell's Kohn–Sham level without a hole, and its final-state part is the rest, which is negative where the hole is better screened. Satellites, multiplets and vibrations are left out.", "method": "Plane-wave PAW DFT in VASP 6.6.1, in r²SCAN, RPBE and PBEsol, all on that one structure, with a cutoff of 450 eV, real-space projectors, Gaussian smearing of 0.15 eV, a shifted 3×3 mesh, and the Coulomb kernel cut off across the vacuum. The PAW files are Ir, O and Cl_GW. Each energy is the difference of two self-consistent total energies, with and without the hole (ΔSCF). The hole is spherical and has no spin, and the rest of the core is frozen. The runs have no spin. The electron goes to the Fermi level. Our own classical correction, for a charge and its mirror image with the calculated dipole, takes out the repulsion of the hole's periodic images. Charges are Bader's, from critic2, and count the hole's own. They're only a rough guide to a shift, since a hole makes its atom's basin swell, and the border between two atoms of one element moves easily. So a species' gain of Bader electrons overstates what the hole draws from the slab, most of all where its atom is bonded to the surface. A bond here is a distance within about 0.4 Å of the sum of two covalent radii.", "scale": "The calculation gives only differences, so each functional is made to match one measured line of each element, which no shift depends on: Cl 2p3/2 at 207.39 eV in HCl gas (as given by Beach, 1985); Ir 4f7/2 at 60.8 eV from the Fermi level in iridium (as given by the X-Ray Data Booklet).", "known_errors": "Our lab check was on faces of metals, clean and with atoms or small molecules. r²SCAN missed 19 measured shifts of the substrate's own top atoms by 0.07 eV on average, or 20% of their mean size (RPBE by 0.06 eV and PBEsol by 0.06 eV), and by 0.1 at most, and had the right sign in 15 of the 15 of 0.2 eV or more. It missed 34 binding energies by 0.20 eV on average, or 0.05% (RPBE by 0.26 eV and PBEsol by 0.27 eV), and by 0.7 at most. In a change of those from one species or surface to another it missed by 0.29 eV, or 23% of the changes' mean size. That met our own marks. On the molecules by which we chose the PAW files, r²SCAN's shifts differed on average from those of all-electron PySCF, whose whole core relaxes, by 0.09 eV for Cl (3%; 7 molecules; 0.03 eV in the final-state part alone). No all-electron calculation has tested the frozen core of Ir. In tests on Al, Cu or Ru, a line moved by 0.02 eV on average and 0.07 at most with the holes twice as far apart, at the same coverage (6 holes, in PBEsol); by 0.01 eV on average and 0.02 at most with a finer k-mesh (6 holes, in PBEsol); by 0.04 eV on average and 0.14 at most with a cutoff of 600 eV and exact projectors (6 holes, in r²SCAN). At the top of a tall species the holes' distance moved one by 0.11 eV. No thicker slab of a metal was tested. No shift of a surface species from a free molecule was checked against measurements, and such a one also has the error of the face's vacuum level. The lines are for this coverage, and include the field of the species in the other cells. In three PBEsol tests outside metals, a quarter of the coverage moved a line by 0.14 to 0.37 eV, or 14 to 27% of the species' change to the vacuum level. A line also depends on its structure: bonds 0.02 Å shorter moved one molecule's Hf 4f by 0.22 eV.", "substrate": {"about": "Its own lines are of a hole in a supercell of 64 atoms of the bulk crystal, at the slab's calculated lattice. The scales' crystals have lattices of their own, so even a pure metal's line can differ a little from the one that sets its scale.", "binding_energy_eV": {"Ir 4f7/2": {"r²SCAN": 60.81, "RPBE": 60.81, "PBEsol": 60.81}}, "clean_face's_work_function_eV": {"r²SCAN": 5.71, "RPBE": 5.47, "PBEsol": 5.73}, "work_function_with_the_species_in_r²SCAN_eV": 6.13}, "lines": [{"line": "Cl 2p3/2", "atom": "Cl1", "which_is": "Cl in Cl2, bonded to Cl, and to Ir of the surface", "atoms_like_it_with_itself": 1, "bond_lengths_ang": {"Cl": [2.24], "surface Ir": [2.29]}, "height_over_the_clean_face's_outermost_heavy_atom_ang": 1.0, "binding_energy_eV": {"r²SCAN": 198.23, "RPBE": 198.33, "PBEsol": 198.42}, "shifts": [{"from": "free Cl2's Cl bonded to Cl", "eV": {"r²SCAN": -3.98, "RPBE": -4.04, "PBEsol": -3.75}, "initial-state_part_in_r²SCAN_eV": 0.64, "final-state_part_in_r²SCAN_eV": -4.62}], "in_r²SCAN": {"bader_charge_without_and_with_the_hole_e": [-0.08, 0.14], "species'_gain_of_bader_electrons_with_the_hole": 0.95, "correction_for_the_hole's_images_already_included_eV": 0.0}}, {"line": "Cl 2p3/2", "atom": "Cl2", "which_is": "Cl in Cl2, bonded to Cl", "atoms_like_it_with_itself": 1, "bond_lengths_ang": {"Cl": [2.24]}, "height_over_the_clean_face's_outermost_heavy_atom_ang": 2.6, "binding_energy_eV": {"r²SCAN": 195.94, "RPBE": 196.12, "PBEsol": 196.19}, "shifts": [{"from": "free Cl2's Cl bonded to Cl", "eV": {"r²SCAN": -6.27, "RPBE": -6.25, "PBEsol": -5.99}, "initial-state_part_in_r²SCAN_eV": -1.42, "final-state_part_in_r²SCAN_eV": -4.85}], "in_r²SCAN": {"bader_charge_without_and_with_the_hole_e": [-0.18, 0.06], "species'_gain_of_bader_electrons_with_the_hole": 0.96, "correction_for_the_hole's_images_already_included_eV": -0.01}}, {"line": "Ir 4f7/2", "atom": "Ir3", "which_is": "surface Ir bonded to 9 Ir, and to Cl of the species", "atoms_like_it_with_itself": 1, "bond_lengths_ang": {"Ir": "2.72 to 2.74", "species Cl": [2.29]}, "height_over_the_clean_face's_outermost_heavy_atom_ang": -1.2, "binding_energy_eV": {"r²SCAN": 60.55, "RPBE": 60.55, "PBEsol": 60.56}, "shifts": [{"from": "the substrate's own line", "eV": {"r²SCAN": -0.26, "RPBE": -0.26, "PBEsol": -0.25}, "initial-state_part_in_r²SCAN_eV": -0.31, "final-state_part_in_r²SCAN_eV": 0.05}], "in_r²SCAN": {"bader_charge_without_and_with_the_hole_e": [0.08, -0.09], "correction_for_the_hole's_images_already_included_eV": 0.0}}], "agreement_of_the_functionals": {"shifts_whose_sign_they_agree_on": 3, "shifts_whose_sign_they_disagree_on": 0, "their_mean_span": "0.19 eV, or 6% of the shifts' mean size"}, "clean_face's_top_atoms'_binding_energies_in_r²SCAN_eV": ["Ir bonded to O and 9 Ir, 1.2 Å deep: 60.71", "Ir bonded to 9 Ir, 1.3 Å deep: 60.08", "Ir bonded to 12 Ir, 3.4 Å deep: 60.88"], "structure": {"about": "In Å, with z along the outward normal. The atoms with lines are numbered, and the rest of the species and the slab's nearest atoms follow.", "cell_ang": [[10.844, 0.0, 0.0], [-5.422, 9.391, 0.0], [0.0, 0.0, 21.0]], "atoms": ["Cl1 0.00 0.00 0.00", "Cl2 -1.38 0.90 1.52", "Ir3 -0.44 0.26 -2.23", "Ir 0.90 1.04 -4.47", "Ir -0.45 -1.29 -4.47", "Ir -1.74 2.66 -2.24", "Ir -1.79 1.04 -4.48", "Ir 0.85 2.67 -2.25", "Ir -3.17 0.18 -2.24", "Ir 2.30 0.20 -2.24", "Ir -1.88 -2.07 -2.25", "Ir 0.98 -2.08 -2.23", "O 2.27 1.85 -1.06", "O -0.46 -2.89 -1.06", "O -3.16 1.83 -1.07"]}, "run_times": ["the ground state of a slab in VASP, in PBEsol and then RPBE and then r²SCAN (70 atoms): 1,260 s on 16 vCPUs (AMD EPYC).", "a core hole of a slab in VASP, in PBEsol and then RPBE and then r²SCAN, 3 runs (70 atoms): 1,633 to 3,649 s each on 16 vCPUs (AMD EPYC)."]}